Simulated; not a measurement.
{"formula": "LiBa2AuSb2", "space_group": "P-6m2", "property": "relaxed structure and formation energy", "method": {"name": "r²SCAN+rVV10", "program": "dft"}, "notes": ["A learned potential took the relaxation's first steps, and DFT finished it. No distortion of lower symmetry was looked for, except any that an order of spins or orbitals brings, so the crystal may be unstable against one.", "The values with spin–orbit coupling rest on a further run, with no atom moved. All the others leave it out.", "The hull is built from a list of measured and predicted phases of these elements, in the same method. Most of those were relaxed by a learned potential and then loosely by DFT, which in a few left the potential's cell as it was.", "In our tests the cohesive energies of 22 transition metals missed by 0.4 eV per atom on average, and a compound carries its elements' errors in proportion.", "A label such as Sb1 counts that element's sites, in the structure's order.", "The formation energy is relative to bcc Li, bcc Ba, fcc Au and rhombohedral Sb.", "Our list of phases has no other structure of this formula, so none was compared."], "caution": "Some of these results are doubtful; see the notes after them.", "structure": {"cell": {"a": 4.817, "c": 9.245}, "sites": [["Li", "1a", 0, 0, 0], ["Ba", "2h", "1/3", "2/3", 0.2513], ["Au", "1f", "2/3", "1/3", 0.5], ["Sb", "1b", 0, 0, 0.5], ["Sb", "1e", "2/3", "1/3", 0]], "relaxed_in": "r²SCAN+rVV10", "before_relaxation": {"source": "a calculated one from the Open Quantum Materials Database", "space_group": "P-6m2", "cell": {"a": 4.874, "c": 9.283}, "sites": [["Li", "1a", 0, 0, 0], ["Ba", "2h", "1/3", "2/3", 0.2499], ["Au", "1f", "2/3", "1/3", 0.5], ["Sb", "1b", 0, 0, 0.5], ["Sb", "1e", "2/3", "1/3", 0]]}}, "values": {"formation_energy_eV_per_atom": -1.1, "energy_above_hull_meV_per_atom": 5, "cohesive_energy_eV_per_atom": 3.68, "band_gap_eV": 0.0, "states_at_fermi_level_per_eV_per_atom": 0.011, "unenhanced_sommerfeld_coefficient_mJ_per_K2_per_mol_of_atoms": 0.03, "density_g_per_cm3": 6.45, "volume_Å3_per_atom": 30.97, "magnetic_order": "none", "formation_energy_with_spin_orbit_eV_per_atom": -1.1, "band_gap_with_spin_orbit_eV": 0.0, "states_at_fermi_level_with_spin_orbit_per_eV_per_atom": 0.008, "dimensions_of_bonding": 3, "is_polar": false, "nearest_neighbours_Å": {"Au–Sb": 2.78, "Li–Sb": 2.78, "Ba–Au": 3.61}, "neighbours": {"Li": "3 Sb at 2.78 Å and 6 Ba at 3.62 Å", "Ba": "3 Au at 3.61 Å, 6 Sb (3 at 3.61 and 3 at 3.62 Å) and 3 Li at 3.62 Å", "Au": "3 Sb at 2.78 Å and 6 Ba at 3.61 Å", "Sb1": "3 Au at 2.78 Å and 6 Ba at 3.61 Å", "Sb2": "3 Li at 2.78 Å and 6 Ba at 3.62 Å"}, "lowest_mixture_of_other_formulas": [{"formula": "BaAuSb", "space_group": "P6_3/mmc", "share_of_atoms": 0.5, "formation_energy_eV_per_atom": -1.061, "structure_is_from": "the Materials Project"}, {"formula": "LiBaSb", "space_group": "P6_3/mmc", "share_of_atoms": 0.5, "formation_energy_eV_per_atom": -1.148, "structure_is_from": "the Materials Project"}], "energy_above_that_mixture_meV_per_atom": 5}, "notes_on_the_results": {"notes": ["The states at the Fermi level are averaged over about 0.1 eV. The mesh of k-points doesn't resolve so few, so they and the Sommerfeld coefficient are only rough.", "No moments survive from a start with parallel spins.", "It has no gap, as the valence and conduction bands overlap, by at least 0.23 eV.", "With spin–orbit coupling any gap is at most 0.04 eV."], "on_the_method": {"known_error": "On compounds with a large volume per atom in our tests, it missed measured formation enthalpies by 0.06 eV per atom and volumes by 1.7% on average. Its competing phases and elements may have used any of our builds. Put on one zero, their energies agreed within 0.13 meV per atom in nine of ten, but about one magnetic run in fifty ended in another state."}}, "run_times": {"relaxation_and_ground_state": ["The learned potential PET-MAD, first guess at the structure, which DFT may not use (6 atoms): 10 s on 4 vCPUs (AMD EPYC).", "r²SCAN+rVV10 single point, 4 runs (6 atoms): from 13 s (256 k-points, light settings) to 29 s (600 k-points) on 4 vCPUs (Intel Xeon), summing to 82 s.", "r²SCAN+rVV10 relaxation (6 atoms, 256 k-points, 4 steps): 21 s on 4 vCPUs (Intel Xeon).", "r²SCAN+rVV10 single point with band energies, 2 runs (6 atoms, 320 k-points): 12 s (bands at 114 k-points) and 18 s (bands at 308 k-points) on 16 vCPUs (Intel Xeon).", "r²SCAN+rVV10 single point with band energies (6 atoms, 320 k-points, bands at 12 k-points): 26 s on 4 vCPUs (Intel Xeon).", "r²SCAN+rVV10 single point with density of states (6 atoms, 144 k-points, 1,152-point k-mesh for the density of states): 24 s on 4 vCPUs (Intel Xeon).", "r²SCAN+rVV10+SOC single point with density of states (6 atoms, 144 k-points, 1,152-point k-mesh for the density of states): 51 s on 16 vCPUs (Intel Xeon).", "r²SCAN+rVV10+SOC single point with band energies (6 atoms, 144 k-points, bands at 9 k-points): 9 s on 16 vCPUs (Intel Xeon).", "Together these used 35 vCPU-minutes."]}}